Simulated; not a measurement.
{"formula": "Sr(AsF6)F", "space_group": "P-1", "property": "Seebeck coefficient against doping and temperature", "of": {"carriers": "holes"}, "method": {"name": "Boltzmann equation at a constant relaxation time, on HSE06's bands with spin–orbit coupling, as our own script fitted them to its levels and r²SCAN's", "program": "The DFT code and BoltzTraP2 26.3.1", "known_error": "In our only tests with gaps over 1 eV in r²SCAN, on three oxides and TiCoSb, whose gaps reach 2.2 eV, it fell short of all 14 measured coefficients, typically by a third."}, "notes": ["BoltzTraP2 interpolated the bands from 220 k-points that symmetry leaves distinct, and misses further points near the edges by about 1 meV.", "Each mass is that of one parabolic band with as many holes and the same conductivity or Seebeck coefficient.", "While one sign of carrier conducts, the coefficient depends on how the relaxation time changes with energy, and not on its length. The second set of values has scattering in proportion to the density of states, which in doped crystals missed measurements by more, nearly always falling short, and sometimes had the wrong sign.", "The highest power factor is sought among the dopings of 10¹⁷ to 10²¹ per cm³ that give the coefficient the carriers' own sign, and leave the Fermi level within 0.5 eV of the gap.", "Doping only moves the Fermi level in the static crystal's bands, which is crude at 10²¹ per cm³. Phonon drag and polarons are left out, and whether the crystal can be so doped or so heated isn't calculated.", "The remaining notes are on the crystal's structure and ground state.", "The gap of a halide in r²SCAN is typically 25 to 35% too narrow, by our tests."], "caution": "Some of these results are doubtful; see the notes after them.", "values": {"net_doping_per_cm3": [1e+18, 1e+19, 1e+20, 1e+21], "seebeck_coefficient_microvolt_per_K": {"300 K": [701, 502, 302, 82], "600 K": [736, 537, 338, 136], "900 K": [777, 578, 380, 183]}, "seebeck_coefficient_with_scattering_by_density_of_states_microvolt_per_K": {"300 K": [724, 525, 324, 91], "600 K": [732, 533, 333, 120], "900 K": [758, 560, 361, 157]}, "seebeck_coefficient_by_axis_microvolt_per_K": {"best conducting": {"300 K": [701, 502, 302, 82], "600 K": [736, 537, 338, 135], "900 K": [776, 578, 380, 183]}, "second": {"300 K": [806, 608, 411, 216], "600 K": [903, 704, 505, 302], "900 K": [913, 714, 516, 312]}, "third": {"300 K": [861, 664, 465, 256], "600 K": [913, 714, 514, 302], "900 K": [912, 714, 515, 311]}}, "conductivity_over_relaxation_time_1e18_per_ohm_m_s": {"300 K": [0.0097, 0.097, 0.97, 8.8], "600 K": [0.0067, 0.067, 0.66, 5.5], "900 K": [0.0043, 0.043, 0.42, 3.6]}, "conductivity_over_relaxation_time_by_axis_1e18_per_ohm_m_s": {"best conducting": {"300 K": [0.029, 0.29, 2.9, 26], "600 K": [0.02, 0.2, 2.0, 16], "900 K": [0.013, 0.13, 1.3, 11]}, "second": {"300 K": [5.1e-06, 5.1e-05, 0.00052, 0.0079], "600 K": [1.1e-05, 0.00012, 0.0012, 0.014], "900 K": [1.5e-05, 0.00015, 0.0015, 0.016]}, "third": {"300 K": [3e-06, 3e-05, 0.00032, 0.0056], "600 K": [9.1e-06, 9.1e-05, 0.00093, 0.011], "900 K": [1.2e-05, 0.00012, 0.0012, 0.013]}}, "fermi_level_below_the_valence_band_top_eV": {"300 K": [-0.17, -0.11, -0.05, 0.03], "600 K": [-0.38, -0.26, -0.14, 0.0], "900 K": [-0.61, -0.43, -0.25, -0.06]}, "conductivity_mass_in_electron_masses": {"300 K": [2.9, 2.9, 2.9, 3.2], "600 K": [4.2, 4.2, 4.3, 5.1], "900 K": [6.6, 6.6, 6.7, 7.8]}, "seebeck_mass_in_electron_masses": {"300 K": [5.0, 5.0, 4.8, 2.9], "600 K": [3.3, 3.3, 3.2, 2.6], "900 K": [3.0, 3.0, 3.0, 2.8]}, "highest_power_factor_over_relaxation_time_1e10_W_per_m_K2_s": {"300 K": 12, "600 K": 12, "900 K": 12}, "doping_at_that_power_factor_per_cm3": {"300 K": 3e+20, "600 K": 5e+20, "900 K": 9e+20}, "seebeck_coefficient_at_that_power_factor_microvolt_per_K": {"300 K": 194, "600 K": 197, "900 K": 196}, "gap_of_these_bands_eV": 6.98}, "structure": {"cell": {"a": 4.654, "b": 7.202, "c": 7.759, "alpha": 104.43, "beta": 84.95, "gamma": 98.4}, "sites": [["Sr", "2i", 0.2399, 0.3203, 0.337], ["As", "2i", 0.3333, 0.1844, 0.8161], ["F", "2i", 0.1051, -0.0289, 0.8239], ["F", "2i", 0.1914, 0.1811, 0.6139], ["F", "2i", 0.0735, 0.3196, 0.9322], ["F", "2i", 0.2549, 0.6012, 0.5863], ["F", "2i", 0.433, 0.6076, 0.2], ["F", "2i", 0.5272, 0.8094, 0.9808], ["F", "2i", 0.4057, -0.0434, 0.2968]], "relaxed_in": "r²SCAN", "starting_structure": "a guess, made by putting other elements into another crystal's structure, and relaxing or resizing it with learned potentials"}, "ground_state": {"method": "r²SCAN", "program": "dft", "energy_above_hull_meV_per_atom": 0, "magnetic_order": "none"}, "notes_on_the_results": {"notes": ["The bands are r²SCAN's, corrected by a fit to HSE06's own levels at 40 k-points. Near the edges the fit misses a point that is left out of it by about 1 meV, on average.", "The bands have a gap of 6.98 eV, against a gap of 5.50 eV in r²SCAN with spin–orbit coupling.", "Within 0.3 eV of their top, the valence bands have maxima at the zone-boundary point k = (0, 0, 0.5) (one valley), at the zone-boundary point k = (0, 0, 0.5) (one valley, 0.14 eV lower) and at a point near k = (0.14, 0.08, −0.15) (2 valleys, 0.27 eV lower). Here k is in the reciprocal axes of the conventional cell. Valleys with a barrier of under 15 meV between them count as one.", "The values without an axis are for grains of all orientations side by side. In so low a symmetry the axes are the conductivity's principal ones, which are found anew at each doping and temperature. It can conduct under 5% as well along the second and along the third as it does at best, so the coefficient there is of little use.", "The remaining notes are on the crystal's structure and ground state.", "The crystal's relaxation moved far from the starting structure."]}, "run_times": {"this_property": ["r²SCAN+SOC single point with band energies, 4 runs (18 atoms, 45 k-points): from 20 s (bands at 10 k-points) to 39 s (bands at 87 k-points) on 16 vCPUs, summing to 2.1 min.", "Gaussian-process model of a hybrid's correction to the bands, 3 runs: 2 s each on 4 vCPUs (AMD EPYC), summing to 6 s.", "HSE06+SOC single point with band energies, 2 runs (18 atoms, 18 k-points, light settings): 71 s (bands at 12 k-points) and 2.2 min (bands at 18 k-points) on 16 vCPUs (AMD EPYC).", "BoltzTraP2, band interpolation and Boltzmann transport (18 atoms, 8 bands, 220 irreducible k-points): 4 s on 4 vCPUs (AMD EPYC).", "BoltzTraP2, band interpolation and search for valleys (18 atoms, 8 bands, 220 irreducible k-points): 2 s on 4 vCPUs (AMD EPYC).", "Together these used 87 vCPU-minutes."]}}